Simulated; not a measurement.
{"step": "CN* → C* + N*", "face": "HfSi(210)", "about": "Part of a network of reactions for the thermal atomic layer deposition of HfSi on itself. The slab was cut from the crystal at rev-vdW-DF2's lattice (a = 6.878, b = 3.778, c = 5.234 Å), and is 6.0 Å thick, with its lowest 42% of atoms held and Si outermost. In rev-vdW-DF2 it had the lowest surface energy of 39 endings of 9 low-index faces that aren't polar, each in its smallest cell, at chemical potentials midway between those of the film's equilibria with its two neighbouring solids. In rev-vdW-DF2's tests of this slab with Cl, CO and an adatom, a finer k-mesh than the energies' moved an energy of adsorption by up to 0.004 eV (0.2%), a wider cell (where the site was the same) by 0.009 eV (0.5%), and more held layers by 0.07 eV (4.1%), where the percentages are of those energies' mean size.", "method": "Plane-wave PAW DFT in our DFT code. rev-vdW-DF2 made the structures and vibrations, from starts that learned potentials proposed, and r²SCAN+rVV10, optB88-vdW and RPBE are single points on those structures. optB88-vdW is close kin to rev-vdW-DF2, so their agreement shows little, and RPBE has no dispersion, so it binds large fragments too weakly. A star marks what is adsorbed. Each fragment is alone in its cell on a clean face, where a film that grows is crowded and rough. Energies are electronic, with no zero-point energy unless they say so. The slab is Hf24Si24, with its lowest 20 atoms held, in a cell of 1.07 nm² by 20 Å, with a dipole correction. Its k-mesh is 2×2 shifted for structures and 3×3 for energies, which are extrapolated from a Gaussian smearing of 0.2 eV. Each energy had a search for lower electronic states. rev-vdW-DF2's also tested for a magnet, and the other methods have spin only where it found one. Wavenumbers are with the slab held still, so by the reduced mass the stretch of a bond to one of its atoms is too low, by up to about half where that atom is much the lighter. Reactants and products are each at their lowest found, and apart, from runs that aren't among those timed here. Atoms count as bonded within 1.22 times the sum of their covalent radii plus 0.1 Å, and hollows of different stacking aren't told apart.", "search": "The learned potential PET-MAD began 18 scans and 40 guesses with the bonds half made, and refined the lowest, which it also tried at 24 other places. Another learned potential climbed from 32 copies of the lowest tops. DFT tried 2 of the lowest paths, and a lower one may exist. Moves between sites and conformers are taken to be faster than the step. One calculator jumped between all these structures, which is the likely cause of any warning on its trajectory's energy.", "known_errors": ["Against 15 barriers of small molecules on Ru, Rh, Ir and NiAl, derived from measurements (three are those of functionals that match molecular beams, one of them RPBE), the mean absolute error was 0.41 eV (46% of the mean size) in rev-vdW-DF2, 0.50 (55%) in r²SCAN+rVV10, 0.35 (39%) in optB88-vdW and 0.16 (18%) in RPBE. On average rev-vdW-DF2 put the 7 from the gas 0.56 eV (77%) too low, the 5 splittings on the surface 0.29 eV (31%) too low and the 3 recombinations 0.28 eV (22%) too high. In rev-vdW-DF2, 29 differences between them of over 0.2 eV (0.87 on average) were 58% off, and 86% had the right sign. So rev-vdW-DF2 missed our pass mark (0.2 eV and 25%, with differences under 50% off and 85% right in sign). RPBE met it. Trends between faces are barely tested. No measured case had a halogen, a precursor or a large ligand, or was on Mo or a silicide.", "A random 162 steps were searched again on PET-MAD alone, about three times as hard and from another seed. In rev-vdW-DF2 its top was over 0.1 eV lower (about 14% of a typical barrier) in 24, and that much higher in 11. Only 10 of the lower ones were converged saddles that lead to the products, and those were at most 0.5 eV lower.", "As a test of the program alone, VASP made r²SCAN+rVV10 single points on the same structures for 1099 steps of smaller fragments without spin. Its barriers differed from our DFT code's by a mean 0.004 eV (0.6% of their mean size), and by at most 0.03."], "outcome": "The top is a saddle that was converged on DFT's forces, with a negative curvature along its mode. DFT relaxations from its two sides gave the structures before and after it. Those could stop at 0.05 eV/Å, so either may be a shelf and no true minimum.", "top_above_the_reactants_eV": {"rev-vdW-DF2": 0.79, "r²SCAN+rVV10": 0.99, "optB88-vdW": 0.69, "RPBE": 0.97, "range": "0.30 eV, 35% of their mean size (0.30 eV without RPBE)"}, "reaction_energy_eV": {"rev-vdW-DF2": -0.23, "r²SCAN+rVV10": -0.22, "optB88-vdW": -0.35, "RPBE": -0.07, "range": "0.28 eV, 129% of their mean size (0.13 eV without RPBE)", "signs": "agree"}, "rates": {"about": "By transition-state theory, at kT/h over the highest in free energy of the top and the two sides, with no tunnelling, diffusion or count of equivalent paths. Where two fragments meet, a constant is per site, and is to be multiplied by both coverages. The adsorbate's atoms vibrate harmonically on a rigid slab, with imaginary modes and those under 50 cm⁻¹ raised to that, which understates the entropy of what is loosely bound.", "°C": [200, 300, 400], "forward": {"rev-vdW-DF2_zero_point_change_to_the_top_eV": -0.06, "rev-vdW-DF2_prefactor_over_the_top_at_300_°C_per_s": "7.7e+12", "log10_rate_constant_per_s": {"rev-vdW-DF2": [5.1, 6.5, 7.5], "r²SCAN+rVV10": [2.9, 4.7, 6.0], "optB88-vdW": [6.1, 7.3, 8.2], "RPBE": [3.2, 4.9, 6.2], "range": [3.2, 2.6, 2.2], "range_without_RPBE": [3.2, 2.6, 2.2]}}, "backward": {"rev-vdW-DF2_zero_point_change_to_the_top_eV": -0.05, "rev-vdW-DF2_prefactor_over_the_top_at_300_°C_per_s": "1.2e+13", "log10_rate_constant_per_s": {"rev-vdW-DF2": [2.7, 4.6, 5.9], "r²SCAN+rVV10": [0.6, 2.9, 4.4], "optB88-vdW": [2.4, 4.3, 5.7], "RPBE": [2.5, 4.4, 5.8], "range": [2.1, 1.7, 1.5], "range_without_RPBE": [2.1, 1.7, 1.5]}}}, "in_rev-vdW-DF2": {"apart": {"CN*": "C to 2 Hf and 1 Si; N to 2 Hf and 1 Si", "C*": "C to 4 Hf and 1 Si", "N*": "N to 2 Hf and 1 Si"}, "along_the_path": {"before": {"eV_against_the_top_on_the_structures_mesh": -0.16, "parting_C1–N2_Å": 1.54, "bonded": "C to 5 Hf and 1 Si; N to 2 Hf and 1 Si"}, "top": {"eV_against_the_top_on_the_structures_mesh": 0.0, "parting_C1–N2_Å": 1.95, "bonded": "C to 4 Hf and 1 Si; N to 2 Hf and 1 Si"}, "after": {"eV_against_the_top_on_the_structures_mesh": -0.51, "parting_C1–N2_Å": 2.74, "bonded": "C to 4 Hf and 2 Si; N to 2 Hf and 1 Si"}}, "at_the_top": {"bonds_to_the_slab_Å": {"C1–Si(s)": [1.92], "C1–Hf(s)": [2.19, 2.38, 2.4, 2.57], "N2–Si(s)": [1.8], "N2–Hf(s)": [2.13, 2.17]}, "bader_charge_e": -3.18, "bader_charges_e": {"C1": -1.65, "N2": -1.53}, "work_function_eV": {"clean": 4.4, "with_it": 4.54}, "d_band_centre_of_the_bonded_atoms_when_clean_eV": 1.43, "largest_move_of_a_slab_atom_Å": 1.35, "wavenumbers_cm-1": "256i 247 301 414 599 674", "structure_Å": "C1 0.00 0.00 -0.66; N2 -1.30 0.70 0.62; Hf(s) -0.17 0.28 -2.82; Hf(s) 0.37 -2.35 -0.85; Hf(s) 2.38 0.16 -0.41; Hf(s) -2.39 -0.90 -0.38; Si(s) 0.00 -0.41 1.21; Hf(s) -1.93 2.18 -0.78"}}, "notes_on_the_results": {"doubts": ["C* moves an atom of the slab by 0.99 Å, so it doesn't simply lie on the face as that was cut.", "The top moves an atom of the slab by 1.35 Å, so it doesn't simply lie on the face as that was cut."]}, "run_times": ["a search for a fragment's poses with the learned potential PET-MAD (50 atoms): 71 s on 16 vCPUs (AMD EPYC).", "a search for a step's saddles with the learned potential PET-MAD (50 atoms): 471 s on 16 vCPUs (AMD EPYC).", "rev-vdW-DF2 search for a saddle and its ends in our DFT code, with the learned potential PET-MAD choosing the steps, 2 runs (50 atoms): 302 to 349 s each on 16 vCPUs (AMD EPYC).", "rev-vdW-DF2 relaxation of a slab in our DFT code (48 atoms): 69 s on 16 vCPUs (Intel Xeon).", "rev-vdW-DF2 single point on a slab in our DFT code, with a search for lower electronic states, 3 runs (48 to 50 atoms): 19 to 487 s each on 16 vCPUs (AMD EPYC, Intel Xeon).", "r²SCAN+rVV10 single point on a slab in our DFT code, with a search for lower electronic states, 2 runs (48 to 50 atoms): 193 to 219 s each on 16 vCPUs (Intel Xeon).", "optB88-vdW single point on a slab in our DFT code, with a search for lower electronic states, 2 runs (48 to 50 atoms): 36 to 113 s each on 16 vCPUs (Intel Xeon).", "RPBE single point on a slab in our DFT code, with a search for lower electronic states, 2 runs (48 to 50 atoms): 28 to 43 s each on 16 vCPUs (AMD EPYC, Intel Xeon).", "searches for saddles and their ends with a learned potential, and not DFT (50 atoms): 19 s on one shared H100.", "rev-vdW-DF2 force constants of an adsorbate by finite differences in our DFT code (50 atoms): 186 s on 16 vCPUs (Intel Xeon)."]}